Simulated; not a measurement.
{"material": "amorphous SiO₂/largely crystalline HfO₂ with an oxide layer of 50% Ag and 50% V", "family": "dipole layers between amorphous silica and largely crystalline hafnia", "design": {"dopant": "Ag", "codopant": "V", "share": 50}, "added_cations_1e14_per_cm2": {"Ag": 3.63, "V": 3.63}, "method": "Learned potentials made this structure. NEP89 quenched the two films, and PET-MAD relaxed them, and then, with every mass set to 25 u, melted the middle of the stack at 5000 K, held it at 3200 K for 4.5 ps, cooled it to 1400 K in 9 ps and then to 100 K, and relaxed it. r²SCAN at 500 eV (PAW, Γ point, dipole correction) then relaxed it for up to 12 steps, towards 0.12 eV/Å. Atoms tagged 0 stayed where the potentials put them, and those tagged 2 moved as one body. The undoped stacks' and crystalline oxides' values were calculated beforehand in the DFT code, with the same PAW files. A threshold shift is the vacuum step of a blank, which is the same stack with a layer of HfO₂, less this stack's.", "check_against_measurements": "This method missed its check: for six elements, differences between mean shifts were 0.32 V off, where 0.25 was allowed and predicting no change gives 0.44. That supports a large change's direction, and not its size. The other quantities are unchecked. No measured shift was compared for Ag. No measured shift was compared for V.", "limits": "There is no silicon channel, gate metal or fixed charge, and the layer was put at the interface by hand. The potentials have no explicit long-range electrostatics. PET-MAD's energies favour large dipoles more than r²SCAN's do, so it probably exaggerates differences between layers. The slab's free faces can set its gap. The melt's height is fixed by an assumed volume for each oxide, which the added thickness mostly repeats.", "note": "This is one small glass. Its step scatters from glass to glass by 0.6 to 1.2 V, depending on the layer, so only the mean of many is a prediction. A state's shares are as the DFT code divides it among the atoms, and another division would give other shares.", "zero_of_the_shifts": "The blank only adds HfO₂ to HfO₂, which should shift nothing, yet its vacuum step lies 0.26 ± 0.05 V from that of the stack with no layer, for an unknown cause. So the zero of these shifts is unsure by about that much, and those from the blank were mostly more negative than the measured ones.", "threshold_shift_of_all_cells_V": {"mean": -0.588, "standard_error": 0.077, "cells": 123, "mean_from_the_stack_with_no_layer": -0.32}, "r2SCAN": {"vacuum_step_hafnia_less_silica_eV": -0.761, "slab_gap_eV": 1.879, "highest_filled_state_shares": {"O": 0.37, "Si": 0.01, "Hf": 0.01, "V": 0.04, "Ag": 0.57}, "lowest_empty_state_shares": {"O": 0.27, "Si": 0.01, "Hf": 0.01, "V": 0.7, "Ag": 0.02}, "threshold_shift_V": -1.145, "largest_force_left_eV_per_angstrom": 0.083, "dopants": {"Ag": {"effective_coordination_number": 2.9, "oxygen_bond_angstrom": 2.23, "share_of_its_oxygens_on_Si": 0.09, "share_of_its_oxygens_on_Hf": 0.55}, "V": {"effective_coordination_number": 3.91, "oxygen_bond_angstrom": 1.717, "share_of_its_oxygens_on_Si": 0.25, "share_of_its_oxygens_on_Hf": 0.44}}, "Si_O_Si_bridges": 45, "oxygens_on_one_Si": 6, "O_O_bonds": 0}, "structure_from_the_learned_potentials": {"cell_angstrom": [10.5, 10.5, 29.0], "elements": "O O O O O Si O Si O O O O Si O Si O Si O Si O O O O Si O Si Si Si O Si O O O Si O Si Si O Si Si O O Si O O Si O Si O O O O O O O Si Si O O O O Si O O O O O O Si O O Si O Hf O O O O Hf Hf O O Hf O O Hf O O Hf O Hf O O O O O Hf O Hf O O O O O O O Hf O O O Hf Hf Hf O O Hf O Hf Hf O O O Hf Hf Hf O O O O O O Hf Hf Hf O O Hf O O O O O O Hf O O V O O V O O O O Ag O O Ag V Ag Ag V O O", "tags": "00010111010101100110000000010110111000000010110111001100010111111011110112222121121122112121222212112222122121122112121222111122211211121111121211111111111111111111", "positions_angstrom": [[1.98, 3.914, 7.811], [7.871, 2.614, 7.929], [5.545, 5.747, 6.433], [5.134, 7.976, 10.215], [4.013, 0.08, 5.853], [1.97, 1.354, 12.001], [3.524, 5.533, 10.154], [0.961, 4.359, 11.66], [9.98, 6.447, 5.051], [8.512, 2.729, 13.2], [4.756, 4.007, 8.2], [7.093, 9.608, 9.686], [0.583, 4.335, 8.54], [7.567, 10.228, 12.219], [4.046, 8.678, 11.19], [0.914, 9.46, 8.79], [7.845, 2.907, 6.314], [1.283, 2.825, 12.083], [2.1, 10.426, 9.386], [8.814, 4.104, 5.793], [8.344, 1.584, 5.478], [6.611, 7.559, 8.11], [1.002, 4.284, 5.397], [5.262, 9.753, 6.469], [1.362, 9.98, 6.277], [8.335, 0.04, 6.001], [10.143, 5.045, 5.892], [1.043, 0.082, 14.708], [5.351, 8.254, 5.845], [5.933, 4.724, 12.038], [1.565, 0.322, 13.173], [2.798, 0.661, 8.104], [10.041, 4.726, 12.341], [7.324, 0.324, 10.718], [3.586, 1.37, 12.212], [9.176, 7.733, 5.69], [5.084, 4.227, 6.631], [10.095, 8.07, 6.986], [2.203, 3.553, 6.223], [0.196, 9.522, 7.342], [6.27, 3.27, 6.063], [4.989, 9.603, 8.056], [4.8, 2.129, 11.498], [9.394, 0.018, 7.256], [8.556, 1.142, 10.046], [4.532, 4.346, 9.711], [2.123, 1.965, 5.918], [3.36, 6.012, 11.711], [5.952, 1.214, 10.828], [5.948, 4.718, 10.412], [6.756, 10.362, 6.34], [8.835, 9.25, 5.072], [3.032, 7.578, 11.783], [4.838, 9.326, 12.431], [10.26, 2.956, 8.713], [2.582, 0.539, 6.505], [6.294, 7.138, 6.563], [3.223, 9.652, 10.234], [7.734, 7.048, 5.882], [4.755, 5.724, 12.524], [8.493, 3.58, 10.554], [8.628, 3.979, 12.132], [7.437, 5.027, 12.511], [2.113, 5.242, 12.366], [1.487, 0.906, 10.513], [10.331, 5.324, 7.494], [4.004, 2.964, 10.361], [0.858, 4.785, 10.079], [8.786, 2.565, 9.292], [5.514, 3.205, 12.508], [3.7, 4.014, 5.815], [5.947, 8.7, 9.027], [6.939, 2.484, 18.349], [1.792, 7.443, 22.421], [5.289, 0.76, 23.949], [0.041, 1.074, 22.122], [5.288, 3.567, 23.887], [1.472, 5.514, 16.404], [8.792, 2.193, 22.416], [5.369, 1.166, 18.728], [2.041, 0.347, 15.947], [1.789, 0.76, 23.944], [3.463, 3.755, 19.786], [5.33, 10.23, 20.148], [5.293, 8.82, 23.895], [5.293, 7.444, 22.426], [8.734, 5.04, 20.02], [0.064, 0.336, 18.142], [3.542, 10.109, 23.52], [1.84, 7.756, 20.264], [0.043, 10.111, 23.518], [9.942, 3.885, 15.409], [3.541, 1.075, 22.129], [8.792, 6.008, 23.946], [5.287, 6.007, 23.949], [7.046, 8.852, 21.944], [2.1, 0.966, 17.876], [0.041, 6.327, 22.127], [8.732, 1.28, 18.438], [3.911, 10.328, 17.977], [1.79, 6.007, 23.942], [3.541, 6.327, 22.126], [1.788, 3.567, 23.882], [7.041, 6.328, 22.134], [8.535, 6.585, 16.457], [3.535, 3.597, 21.932], [0.039, 4.856, 23.511], [5.234, 7.68, 20.267], [0.041, 8.847, 21.941], [10.447, 1.34, 14.704], [0.006, 3.802, 19.85], [3.537, 4.857, 23.513], [5.29, 2.193, 22.42], [9.887, 3.005, 18.044], [7.057, 5.153, 18.088], [7.043, 10.11, 23.525], [5.291, 2.444, 20.333], [1.79, 2.192, 22.413], [7.104, 9.132, 19.831], [1.795, 8.818, 23.89], [8.79, 3.569, 23.885], [0.036, 3.598, 21.928], [1.846, 6.435, 18.654], [5.194, 6.435, 18.61], [0.123, 9.276, 19.734], [8.834, 10.277, 19.919], [7.039, 3.601, 21.934], [7.042, 1.078, 22.135], [8.793, 8.819, 23.898], [7.043, 4.434, 15.328], [1.949, 10.251, 19.641], [7.04, 4.858, 23.518], [7.043, 3.832, 19.836], [3.607, 9.076, 19.778], [8.839, 7.781, 20.294], [8.796, 0.761, 23.946], [8.841, 6.58, 18.649], [1.756, 5.024, 20.095], [5.336, 4.936, 19.994], [7.051, 7.663, 18.478], [8.798, 2.418, 20.253], [3.55, 8.851, 21.939], [3.528, 7.697, 18.28], [8.793, 7.446, 22.426], [5.7, 0.742, 14.129], [1.62, 2.91, 16.925], [9.17, 2.423, 14.857], [3.51, 5.21, 18.329], [1.687, 2.513, 20.13], [7.052, 5.693, 16.393], [0.064, 5.269, 18.301], [7.025, 10.475, 18.181], [8.294, 1.71, 16.066], [5.582, 6.57, 16.471], [8.704, 8.746, 15.266], [3.679, 2.316, 18.333], [6.613, 8.82, 14.635], [5.265, 9.045, 16.526], [0.518, 4.131, 16.801], [6.056, 2.608, 15.004], [0.955, 7.35, 15.543], [6.217, 9.88, 13.397], [0.283, 9.184, 14.805], [0.068, 7.802, 18.349]]}, "structure_after_r2SCAN": {"cell_angstrom": [10.5, 10.5, 29.0], "elements": "O O O O O Si O Si O O O O Si O Si O Si O Si O O O O Si O Si Si Si O Si O O O Si O Si Si O Si Si O O Si O O Si O Si O O O O O O O Si Si O O O O Si O O O O O O Si O O Si O Hf O O O O Hf Hf O O Hf O O Hf O O Hf O Hf O O O O O Hf O Hf O O O O O O O Hf O O O Hf Hf Hf O O Hf O Hf Hf O O O Hf Hf Hf O O O O O O Hf Hf Hf O O Hf O O O O O O Hf O O V O O V O O O O Ag O O Ag V Ag Ag V O O", "tags": "00010111010101100110000000010110111000000010110111001100010111111011110112222121121122112121222212112222122121122112121222111122211211121111121211111111111111111111", "positions_angstrom": [[1.98, 3.914, 7.811], [7.871, 2.614, 7.929], [5.545, 5.747, 6.433], [5.138, 8.051, 10.244], [4.013, 0.08, 5.853], [1.927, 1.454, 11.909], [3.478, 5.629, 10.104], [0.924, 4.442, 11.626], [9.98, 6.447, 5.051], [8.338, 2.824, 12.91], [4.756, 4.007, 8.2], [7.08, 9.694, 9.665], [0.583, 4.335, 8.54], [7.489, 10.328, 12.21], [4.022, 8.754, 11.192], [0.914, 9.46, 8.79], [7.845, 2.907, 6.314], [1.218, 2.908, 12.034], [2.077, 10.458, 9.375], [8.814, 4.104, 5.793], [8.344, 1.584, 5.478], [6.611, 7.559, 8.11], [1.002, 4.284, 5.397], [5.262, 9.753, 6.469], [1.362, 9.98, 6.277], [8.335, 0.04, 6.001], [10.143, 5.045, 5.892], [0.861, 0.235, 14.502], [5.351, 8.254, 5.845], [5.884, 4.829, 12.018], [1.476, 0.369, 13.005], [2.798, 0.661, 8.104], [9.989, 4.832, 12.256], [7.266, 0.418, 10.708], [3.53, 1.477, 12.189], [9.176, 7.733, 5.69], [5.084, 4.227, 6.631], [10.095, 8.07, 6.986], [2.203, 3.553, 6.223], [0.196, 9.522, 7.342], [6.27, 3.27, 6.063], [4.989, 9.603, 8.056], [4.757, 2.236, 11.493], [9.394, 0.018, 7.256], [8.517, 1.258, 10.107], [4.48, 4.424, 9.687], [2.123, 1.965, 5.918], [3.313, 6.094, 11.67], [5.886, 1.302, 10.795], [5.884, 4.807, 10.389], [6.756, 10.362, 6.34], [8.835, 9.25, 5.072], [2.989, 7.657, 11.754], [4.759, 9.446, 12.435], [10.26, 2.956, 8.713], [2.582, 0.539, 6.505], [6.294, 7.138, 6.563], [3.198, 9.723, 10.24], [7.734, 7.048, 5.882], [4.702, 5.828, 12.491], [8.452, 3.777, 10.392], [8.559, 4.155, 11.967], [7.402, 5.213, 12.384], [2.073, 5.321, 12.334], [1.464, 1.018, 10.415], [10.331, 5.324, 7.494], [3.935, 3.068, 10.367], [0.852, 4.845, 10.046], [8.773, 2.627, 9.28], [5.479, 3.314, 12.486], [3.7, 4.014, 5.815], [5.962, 8.726, 9.032], [6.63, 2.803, 17.887], [1.5, 7.763, 21.992], [4.997, 1.08, 23.52], [-0.251, 1.393, 21.693], [4.996, 3.887, 23.457], [1.219, 5.689, 15.926], [8.5, 2.513, 21.987], [5.083, 1.457, 18.347], [1.83, 0.544, 15.735], [1.497, 1.08, 23.515], [3.187, 4.085, 19.354], [5.047, 10.533, 19.775], [5.001, 9.14, 23.466], [5.001, 7.764, 21.996], [8.44, 5.35, 19.566], [-0.238, 0.627, 17.776], [3.25, 10.429, 23.091], [1.544, 8.048, 19.838], [-0.249, 10.431, 23.089], [9.612, 4.072, 15.031], [3.249, 1.394, 21.699], [8.5, 6.328, 23.517], [4.995, 6.326, 23.519], [6.754, 9.172, 21.514], [1.802, 1.309, 17.622], [-0.251, 6.646, 21.697], [8.438, 1.562, 18.041], [3.601, 10.648, 17.669], [1.498, 6.327, 23.513], [3.249, 6.647, 21.697], [1.496, 3.887, 23.452], [6.749, 6.648, 21.704], [8.248, 6.786, 16.041], [3.243, 3.917, 21.502], [-0.253, 5.176, 23.082], [4.944, 7.992, 19.832], [-0.251, 9.167, 21.511], [10.281, 1.497, 14.419], [-0.294, 4.116, 19.417], [3.246, 5.177, 23.083], [4.998, 2.512, 21.99], [9.581, 3.3, 17.634], [6.718, 5.443, 17.667], [6.751, 10.43, 23.095], [5.022, 2.766, 19.912], [1.498, 2.512, 21.984], [6.809, 9.425, 19.409], [1.503, 9.138, 23.461], [8.498, 3.888, 23.456], [-0.256, 3.918, 21.499], [1.551, 6.74, 18.243], [4.9, 6.739, 18.182], [-0.192, 9.566, 19.323], [8.53, 10.581, 19.533], [6.748, 3.921, 21.504], [6.75, 1.398, 21.706], [8.501, 9.139, 23.469], [6.605, 4.676, 14.956], [1.64, 10.547, 19.313], [6.748, 5.178, 23.088], [6.745, 4.141, 19.399], [3.315, 9.38, 19.378], [8.559, 8.088, 19.854], [8.504, 1.081, 23.516], [8.549, 6.874, 18.195], [1.46, 5.324, 19.672], [5.036, 5.25, 19.576], [6.768, 7.956, 18.047], [8.484, 2.739, 19.827], [3.258, 9.17, 21.51], [3.224, 8.012, 17.85], [8.501, 7.766, 21.997], [5.626, 0.977, 14.048], [1.319, 3.142, 16.542], [8.977, 2.541, 14.545], [3.213, 5.52, 17.902], [1.392, 2.792, 19.623], [6.71, 5.966, 15.967], [-0.201, 5.562, 17.848], [6.732, 10.775, 17.796], [8.052, 1.851, 15.734], [5.241, 6.85, 16.062], [8.524, 9.052, 15.224], [3.434, 2.651, 17.915], [6.457, 9.033, 14.64], [4.714, 9.308, 16.124], [0.23, 4.37, 16.392], [5.711, 2.715, 15.35], [0.714, 7.503, 15.131], [6.12, 10.073, 13.378], [0.048, 9.372, 14.594], [-0.228, 8.099, 17.91]]}, "run_times": ["melt and quench of 2 cells with the learned potential PET-MAD, 64 runs (164 atoms): 2,254 to 5,257 s each on 4 vCPUs (AMD EPYC, Intel Xeon).", "r²SCAN relaxation, 126 runs (164 atoms): 85 to 1,202 s each on 16 vCPUs (AMD EPYC, Intel Xeon).", "HSE06 single point, 4 runs (164 atoms): 884 to 1,703 s each on 16 vCPUs (Intel Xeon)."]}